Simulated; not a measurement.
{"subject": "2H-MoSe₂ with Re on 4.17% of the Mo sites (6.7×10²⁰ cm⁻³)", "series": ["Dopants on 4.17% of the Mo sites of 2H-MoSe₂ (6.7×10²⁰ cm⁻³)", "Re on Mo in 2H-MoSe₂"], "host": {"name": "2H-MoSe₂", "space_group": "P6_3/mmc", "conventional_vectors_ang": {"a": [3.305, 0.0, 0.0], "b": [-1.653, 2.863, 0.0], "c": [0.0, 0.0, 13.093]}, "about": "Its lattice was relaxed beforehand in our DFT code, with r²SCAN+rVV10. It's the bulk layered crystal, and not a monolayer. Where the cell has several layers, only one holds a dopant.", "conduction_edge_at": "0.54 of the way from Γ to K", "valence_edge_at": "Γ"}, "cell": {"about": "One neutral dopant in a periodic cell with the undoped lattice, so the dopants form an ordered array, all of them substitutional, with no pairs, clusters or compensating defects. It doesn't show whether so much can be dissolved, or how much of it would be active in a real sample. In particular, one neutral dopant can't form a negative DX centre by taking another's electron.", "formula": "Mo23Se48Re", "nearest_dopants_apart_ang": 11.4, "vectors_ang": [[9.916, -5.725, 0.0], [0.0, -11.45, 0.0], [0.0, 0.0, -13.093]]}, "structure": {"method": "r²SCAN+rVV10 in VASP 6.6.1 (our patched build), on a k-mesh of 3×3×3, through Γ, with our own optimiser. PBEsol first relaxed 6 starts with no symmetry in a cell of 72 atoms: the dopant on its site, with its neighbours moved out or in, with a bond broken in either of two ways, and shaken. r²SCAN+rVV10 then relaxed the lowest few there, each with the symmetry that it nearly had, and the best once more with no symmetry and a bond stretched. A form with less symmetry is taken only if it's lower by about 0.03 eV. In r²SCAN+rVV10, a dopant whose valence differs from the replaced atom's began with a moment, and unless one is given lost it, or was lower without it. A hybrid's own relaxation, which wasn't run, might trap a carrier that this leaves free.", "site": "Mo site, beside 6 Se", "point_group": "-6m2", "keeps_the_site's_symmetry": true, "dopant's_move_ang": 0.0, "bonds_ang": ["Se 2.511", "Se 2.511", "Se 2.511", "Se 2.511", "Se 2.511", "Se 2.511"], "the_replaced_atom's_bonds_ang": ["Se 2.530", "Se 2.530", "Se 2.530", "Se 2.530", "Se 2.530", "Se 2.530"], "atoms_near_the_dopant_ang": ["Re 0.000 0.000 0.000", "Se 1.639 -0.946 1.650", "Se 1.639 -0.946 -1.650", "Se -1.639 -0.946 1.650", "Se -1.639 -0.946 -1.650", "Se 0.000 1.893 1.650", "Se 0.000 1.893 -1.650", "Mo 1.645 -2.866 0.000", "Mo 1.660 2.858 0.000", "Mo 3.305 0.008 0.000", "Mo -3.305 0.009 0.000", "Mo -1.645 -2.866 0.000", "Mo -1.660 2.858 0.000", "Se 3.311 1.912 1.666", "Se 3.311 1.912 -1.666", "Se -3.311 1.912 1.666", "Se -3.311 1.912 -1.666", "Se 0.000 -3.823 1.666", "Se 0.000 -3.823 -1.666"]}, "lattice_strain": {"method": "r²SCAN+rVV10 in VASP 6.6.1 (our patched build): the doped cell's stress, less the undoped cell's and corrected for the plane waves' cutoff and the forces left on its atoms, over the host's stiffness. This is the strain that would free the cell, to first order, averaged over the dopant's orientations. It includes the free carriers' own effect. The bands below are at the undoped lattice, and the gap's further change is the undoped host's under this strain, in r²SCAN+rVV10.", "known_error": "Against measured lattices, for 17 dopants in Si, Ge, diamond, GaAs, GaSb and two oxides, the median error in the strain over the dopants' density was 0.25 Å³, or 9%, with every sign right, which passed our check. In those oxides, Nb's in SrTiO₃ was 1% too large, and Sn's in In₂O₃ 37% too small. It has no layered host. ", "mean_linear_strain_percent": -0.103, "by_axis_percent": {"across c": -0.066, "along c": -0.176}, "linear_strain_over_the_dopants'_density_ang3": -1.53, "gap's_further_change_eV": -0.008}, "bands": {"method": "Each method is a self-consistent run in VASP 6.6.1 (our patched build) on the structure above, with a Gaussian smearing of 0.08 eV and no spin–orbit coupling. Our own script unfolds its orbitals by projecting them on the host's Bloch states. A doped cell's band edge is where most of the weight of the host's edge state has gone, so the dopant's own states may lie in the gap beyond it. Where the dopant splits degenerate states, an edge or valley is the mean of those that fold onto one k-point of the cell. Changes are from the same cell with no dopant, and an edge's own shift is against the mean potential at the cores of the host's atoms beyond the dopant's neighbours. A share on an atom is that of the weight within all the atoms' spheres. Carriers count as free where over half of their orbital (or 35%, if that gives a whole number of them) lies on the host's few states nearest the edge, or nearly all on its nearest dozen, and the edge itself holds some. Two filled orbitals that share one such state evenly count as one. The plane waves reach 330 eV, with the PAW files Mo_sv, Re_pv and Se_GW. The undoped host's Fermi surface for that many carriers comes from fine k-meshes of its primitive cell, in the same method, at 0 K, and gives the rigid bands' values. The unfolded band's shift and slope at one pair of k-points then give the values with the dopant, and those with the same carriers in a uniform background in its place. Those points lie away from the array's Bragg planes, on HSE06's surface for the nearest of 0.5, 1, 2 or 3 carriers in the cell. An ordered array also slows an orbital just by mixing in the host's states that it folds nearby, as a random alloy wouldn't. So the slope is divided by that which the same mixture of up to 14 of the nearest would have in the rigid bands. The Fermi level and the edges keep the array's repulsion between those states, except among nearly level ones, whose mean is taken. The optical mass is ne²/ε₀ωp², with ωp unscreened, so a measured plasma edge lies lower by about √ε∞. It has no enhancement by phonons. None of these functionals has the carriers' dynamical screening, which narrows a real doped crystal's gap, and only the hybrid has part of their exchange. The array folds host states near the conduction edge onto each other, and the dopant's self-consistent potential mixes them. The scattering potential is the root-mean-square matrix element between those that first become nearly level, about 0.01 eV from the edge and 0.63 Å⁻¹ apart, times the cell's volume. Where a second band is nearly level at the same wavevector, the mean includes the element with it too, which may be zero by symmetry. In the Born approximation the rate of scattering between them goes as its square. It isn't a mobility, and says nothing of scattering between other states. It's left out where the dopant mixes them strongly with further levels. Levels are from the doped cell's valence edge, and their ranges are over the k-points that were run. The dopant's own are the states with over a quarter of their weight on it, within the energies that were looked at.", "known_error": "The masses missed our check against measured plasma energies: for 10 pairs of host and dopant, HSE06's median error was 32%, and the meta-GGAs' 19 to 34%. In HSE06, Mo in In₂O₃ got no mass, and counts as a miss. P in Ge was within 1%, Sn in In₂O₃ about 10% too light, C in GaAs 45% too heavy, and Nb in SrTiO₃ 65% too light. Two labs' masses for Al in ZnO themselves differ by a factor of 1.8. The rise of the absorption edge, or of the Fermi level over the valence edge, missed our check: for 10 donors in oxides and GaN, HSE06's was always above the measured one, by a median of 0.24 eV, or 82%, and the meta-GGAs' by 0.23 to 0.29 eV. It had the right order in 39 of the 41 pairs of one lab's samples that differ by over 0.05 eV. The gap's narrowing by carriers missed our check: for Si in β-Ga₂O₃ and Zn in GaAs, HSE06 gave only about 12% of that inferred from measurements, and the meta-GGAs about 5%. In our tests on F in ZnO and Al in Si, a cutoff of 620 eV with finer grids moved the meta-GGAs' change of gap, Fermi level and mass by at most 1%. For Al in 54 atoms of Si, a finer k-mesh moved HSE06's by 3%, 1% and under 1%. The array's shape matters. For 147 dopants in two shapes of cell, scaled to one concentration, r²SCAN's change of gap differed by a median of 0.012 eV (28% of it), and for one in ten by over 0.04 eV, or more than its own size. Between two shapes of cell, for 120 donors and acceptors in r²SCAN, the dopant's effect on the Fermi level differed by a median of 0.006 eV (2% of its depth), and for one in ten by over 0.04 eV (9%). Its effect on the mass differed by under 4% of the mass for nine in ten. ", "HSE06, a screened hybrid": {"k_mesh": "2×2×2, shifted off Γ", "spin": "It was started with a moment, and the array's moments are all parallel. An edge's level is the two spins' mean.", "outcome": "Each dopant gives 1 free electron to the host's conduction band, or 6.7×10²⁰ cm⁻³.", "moment_bohr_magnetons": {"in_the_dopant's_sphere": -0.02, "in_its_neighbours'": -0.01}, "undoped_gap_eV": 1.388, "gap_change_eV": -0.001, "conduction_edge": {"shift_eV": -0.044, "weight_kept_percent": 89, "on_the_dopant_percent": 7.1, "minority_spin_over_majority_eV": 0.011}, "valence_edge": {"shift_eV": -0.043, "weight_kept_percent": 99, "on_the_dopant_percent": 2.3, "minority_spin_over_majority_eV": 0.021}, "next_valleys": [{"band": "conduction", "at": "0.25 of the way from K to H", "from_the_edge_when_undoped_eV": 0.17, "change_eV": -0.04}, {"band": "valence", "at": "K", "from_the_edge_when_undoped_eV": 0.272, "change_eV": -0.01}], "free_electrons": {"with_the_dopant": {"optical_mass_in_electron_masses": 0.624, "unscreened_plasma_energy_eV": 1.22}, "undoped_in_a_uniform_background": {"gap_change_eV": -0.014, "fermi_level_above_the_conduction_edge_eV": 0.145, "optical_mass_in_electron_masses": 0.611, "unscreened_plasma_energy_eV": 1.23}, "undoped_with_rigid_bands": {"fermi_level_above_the_conduction_edge_eV": 0.142, "optical_mass_in_electron_masses": 0.621, "optical_mass_by_axis": {"across c": 0.66, "along c": 0.555}, "unscreened_plasma_energy_eV": 1.22, "states_at_the_fermi_level_per_eV_cm3": 7.4e+21}}, "band_at_the_fermi_surface": {"slope_over_the_undoped_band's": 1.0, "with_only_the_seven_nearest_put_down_to_the_array": 1.01, "with_the_array's_own_slowing": 0.92, "weight_kept_percent": 85, "on_the_dopant_percent": 4.8, "mostly_in_its_shell": "d", "on_the_replaced_atom_when_undoped_percent": 3.1}, "scattering_potential_for_electrons_eV_ang3": 22.0, "notes": ["It's given no Fermi level with the dopant, since in such layered cells the sampled k-points often disagree with the cell's own k-mesh. Its mass rests on the same points, and so is uncertain."]}, "r²SCAN, a meta-GGA": {"k_mesh": "5×5×5, through Γ", "spin": "It was started with a moment, and lost it.", "outcome": "Each dopant gives 1 free electron to the host's conduction band, or 6.7×10²⁰ cm⁻³.", "undoped_gap_eV": 0.998, "conduction_edge": {"note": "It isn't well defined, since the dopant spreads its weight over levels that lie well apart.", "split_between": [{"shift_eV": -0.099, "weight_percent": 18}, {"shift_eV": -0.048, "weight_percent": 64}, {"shift_eV": 0.012, "weight_percent": 16}]}, "valence_edge": {"shift_eV": -0.035, "weight_kept_percent": 99, "on_the_dopant_percent": 2.2}, "next_valleys": [{"band": "conduction", "at": "0.25 of the way from K to H", "from_the_edge_when_undoped_eV": 0.179, "change_eV": null}, {"band": "valence", "at": "K", "from_the_edge_when_undoped_eV": 0.323, "change_eV": 0.0}], "free_electrons": {"undoped_in_a_uniform_background": {"gap_change_eV": -0.002, "fermi_level_above_the_conduction_edge_eV": 0.133, "optical_mass_in_electron_masses": 0.67, "unscreened_plasma_energy_eV": 1.18}, "undoped_with_rigid_bands": {"fermi_level_above_the_conduction_edge_eV": 0.132, "optical_mass_in_electron_masses": 0.674, "optical_mass_by_axis": {"across c": 0.712, "along c": 0.608}, "unscreened_plasma_energy_eV": 1.17, "states_at_the_fermi_level_per_eV_cm3": 8.1e+21}, "rigid_bands'_change_with_spin_orbit_coupling": {"fermi_level's_depth_eV": -0.001, "optical_mass_percent": 0}}, "notes": ["We couldn't follow the unfolded band at the sampled k-points, where the dopant mixes strongly with it or another band crosses it, so it's given no Fermi level or mass.", "It may also have a state with a moment, as another method does. Their energies weren't compared."]}, "TASK, a meta-GGA made for band gaps": {"k_mesh": "5×5×5, through Γ", "spin": "It was started with a moment, and lost it.", "outcome": "Each dopant gives 1 free electron to the host's conduction band, or 6.7×10²⁰ cm⁻³.", "undoped_gap_eV": 1.223, "gap_change_eV": -0.009, "conduction_edge": {"shift_eV": -0.044, "weight_kept_percent": 90, "on_the_dopant_percent": 9.1}, "valence_edge": {"shift_eV": -0.035, "weight_kept_percent": 99, "on_the_dopant_percent": 2.3}, "next_valleys": [{"band": "conduction", "at": "0.25 of the way from K to H", "from_the_edge_when_undoped_eV": 0.032, "change_eV": -0.007}, {"band": "valence", "at": "K", "from_the_edge_when_undoped_eV": 0.33, "change_eV": -0.002}], "free_electrons": {"with_the_dopant": {"optical_mass_in_electron_masses": 0.736, "unscreened_plasma_energy_eV": 1.12}, "undoped_in_a_uniform_background": {"gap_change_eV": -0.007, "fermi_level_above_the_conduction_edge_eV": 0.082, "optical_mass_in_electron_masses": 0.742, "unscreened_plasma_energy_eV": 1.12}, "undoped_with_rigid_bands": {"fermi_level_above_the_conduction_edge_eV": 0.081, "optical_mass_in_electron_masses": 0.751, "optical_mass_by_axis": {"across c": 0.63, "along c": 1.22}, "unscreened_plasma_energy_eV": 1.11, "states_at_the_fermi_level_per_eV_cm3": 1.4e+22}}, "band_at_the_fermi_surface": {"slope_over_the_undoped_band's": 1.02, "with_only_the_seven_nearest_put_down_to_the_array": 1.02, "with_the_array's_own_slowing": 0.93, "weight_kept_percent": 85, "on_the_dopant_percent": 3.9, "mostly_in_its_shell": "d", "on_the_replaced_atom_when_undoped_percent": 3.1}, "scattering_potential_for_electrons_eV_ang3": 22.0, "dopant's_own_levels": [{"shell": "d", "lies": "in the conduction band", "mean_eV": 1.4, "range_eV": [1.3, 1.54], "filled_percent": 3, "on_the_dopant_percent": 28}], "energies_looked_at_eV": [-1.2, 2.2], "notes": ["It's given no Fermi level with the dopant, since in such layered cells the sampled k-points often disagree with the cell's own k-mesh. Its mass rests on the same points, and so is uncertain.", "It may also have a state with a moment, as another method does. Their energies weren't compared."]}, "LAK, a meta-GGA made for gaps and bonding": {"k_mesh": "5×5×5, through Γ", "spin": "It was started with a moment, and the array's moments are all parallel. An edge's level is the two spins' mean.", "outcome": "Each dopant gives 1 free electron to the host's conduction band, or 6.7×10²⁰ cm⁻³.", "moment_bohr_magnetons": {"cell": 0.61, "in_the_dopant's_sphere": 0.32, "in_its_neighbours'": 0.01}, "undoped_gap_eV": 1.062, "gap_change_eV": -0.004, "conduction_edge": {"shift_eV": -0.041, "weight_kept_percent": 92, "on_the_dopant_percent": 7.8, "split_in_the_majority_spin_between": [{"shift_eV": -0.074, "weight_percent": 68}, {"shift_eV": 0.004, "weight_percent": 25}], "minority_spin_over_majority_eV": 0.025}, "valence_edge": {"shift_eV": -0.037, "weight_kept_percent": 98, "on_the_dopant_percent": 2.2, "minority_spin_over_majority_eV": 0.036}, "next_valleys": [{"band": "conduction", "at": "0.25 of the way from K to H", "from_the_edge_when_undoped_eV": 0.172, "change_eV": -0.003}, {"band": "valence", "at": "K", "from_the_edge_when_undoped_eV": 0.315, "change_eV": -0.003}], "free_electrons": {"with_the_dopant": {"optical_mass_in_electron_masses": 0.685, "unscreened_plasma_energy_eV": 1.16}, "undoped_in_a_uniform_background": {"gap_change_eV": 0.0, "fermi_level_above_the_conduction_edge_eV": 0.131, "optical_mass_in_electron_masses": 0.676, "unscreened_plasma_energy_eV": 1.17}, "undoped_with_rigid_bands": {"fermi_level_above_the_conduction_edge_eV": 0.13, "optical_mass_in_electron_masses": 0.679, "optical_mass_by_axis": {"across c": 0.724, "along c": 0.603}, "unscreened_plasma_energy_eV": 1.17, "states_at_the_fermi_level_per_eV_cm3": 8.2e+21}}, "band_at_the_fermi_surface": {"slope_over_the_undoped_band's": 0.99, "with_only_the_seven_nearest_put_down_to_the_array": 1.0, "with_the_array's_own_slowing": 0.94, "weight_kept_percent": 92, "on_the_dopant_percent": 3.8, "mostly_in_its_shell": "d", "on_the_replaced_atom_when_undoped_percent": 3.1}, "scattering_potential_for_electrons_eV_ang3": 21.0, "notes": ["It's given no Fermi level with the dopant, since the sampled k-points put it 0.13 eV into the band, but the cell's own k-mesh 0.06 eV."]}}, "run_times": ["PBEsol relaxation of a doped cell in VASP, 7 runs (72 atoms): 485 to 2,256 s each on 16 vCPUs (AMD EPYC, Intel Xeon).", "r²SCAN+rVV10 relaxation of a doped cell in VASP, 5 runs (72 atoms): 835 to 3,061 s each on 32 vCPUs (AMD EPYC, Intel Xeon).", "r²SCAN bands of the doped cell in VASP, 2 runs (72 atoms): 1,149 to 2,458 s each on 32 vCPUs (AMD EPYC).", "a cell's stress in VASP, with no result: 8,503 s on 32 vCPUs (AMD EPYC).", "r²SCAN+rVV10 stress of the doped cell in VASP (72 atoms): 4,966 s on 32 vCPUs (AMD EPYC).", "r²SCAN+rVV10 stress of the undoped cell in VASP (72 atoms): 1,333 s on 32 vCPUs (AMD EPYC).", "r²SCAN bands of the undoped cell in VASP (72 atoms): 1,188 s on 32 vCPUs (AMD EPYC).", "r²SCAN bands of the undoped cell with carriers in a uniform background in VASP (72 atoms): 1,069 s on 32 vCPUs (AMD EPYC).", "TASK bands of the doped cell in VASP (72 atoms): 2,472 s on 32 vCPUs (Intel Xeon).", "TASK bands of the undoped cell in VASP (72 atoms): 948 s on 32 vCPUs (AMD EPYC).", "TASK bands of the undoped cell with carriers in a uniform background in VASP (72 atoms): 1,104 s on 32 vCPUs (AMD EPYC).", "LAK bands of the doped cell in VASP (72 atoms): 2,758 s on 32 vCPUs (AMD EPYC).", "LAK bands of the undoped cell in VASP (72 atoms): 1,325 s on 32 vCPUs (AMD EPYC).", "LAK bands of the undoped cell with carriers in a uniform background in VASP (72 atoms): 1,342 s on 32 vCPUs (AMD EPYC).", "HSE06 bands of the doped cell in VASP (72 atoms): 35,625 s on 32 vCPUs (AMD EPYC).", "HSE06 bands of the undoped cell in VASP (72 atoms): 5,529 s on 32 vCPUs (AMD EPYC).", "HSE06 bands of the undoped cell with carriers in a uniform background in VASP (72 atoms): 6,894 s on 32 vCPUs (AMD EPYC)."]}